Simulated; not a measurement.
{"material": "amorphous Ge₃₁Sb₃₁Se₃₈", "family": "infrared chalcogenide glasses", "design": {"base": "Ge", "second": "Sb", "second_percent": 31, "third": "Se", "third_percent": 38, "fourth": null, "fourth_percent": 0}, "nominal_atomic_percent": {"Ge": 31.0, "Sb": 31.0, "Se": 38.0}, "method": "One cell of this glass, which learned potentials quenched from the melt and DFT then relaxed. One cell's values scatter about the glass's. The melts were cooled under a load, which was chosen to bring six trial glasses near their measured densities. So fast a quench leaves more disorder than a real glass has, and the composition may really crystallise or unmix. VASP then calculated the cells in r²SCAN+rVV10 at one k-point, without spin. A learned potential proposes how the ions follow a strain or a field, and directions in which it slides are pinned. That can leave one cell's modulus a fifth too high. The moduli are Voigt's averages, an upper bound. Neighbours are counted within 0.4 Å of the sum of their covalent radii but not across four-membered rings, and their means are over the atoms. The mean bond length averages each kind of bond's median. The formation energy is from the elements' crystals and molecules, with no correction. The electrons' responses are plain r²SCAN's. The spectrum is of independent electrons on a finer mesh, with the empty bands raised by HSE06's shift. Tauc's line is fitted where α is 100,000 to 400,000 per cm. The index is at 1550 nm, from that spectrum alone. The index leaves out the defects' absorption, below the Tauc gap or under 0.25 eV in r²SCAN. A nearly gapless cell's index can be a fifth from the others'.", "check_against_measurements": {"summary": "Against measurements on chalcogenide films and glasses, this method's mean error, and its root-mean-square error in a change, were: density 3% low and 4% (32 cases, and 1 with no value); Young's modulus 14% low and 20% (32 cases); index 7% high and 11% (18 cases); dielectric constant κ 4% high and 24% (8 cases, and 2 with no value); Tauc gap 22% low and 29% (27 cases). Over amorphous materials of all sorts, they were 1% high and 2% for 50 bond lengths, and 1% high and 13% for 53 coordination numbers. Between like materials the Tauc gap did no better than predicting no change. There were too few cases to judge dielectric constant κ. No formation energy or thermal conductivity was compared.", "properties": {"density": {"bar": "met", "least_change_taken_as_resolved": "10%"}, "Young's modulus": {"bar": "missed, with an error in a change of 20%, against a bar of 13% and 44% for predicting no change", "least_change_taken_as_resolved": "22%"}, "refractive index": {"bar": "missed, with an error in a change of 11%, against a bar of 3.5% and 22% for predicting no change", "least_change_taken_as_resolved": "13%"}, "mean bond length": {"bar": "missed, with an error in a change of 2.7% among films, against a bar of 2% and 22% for predicting no change", "least_change_taken_as_resolved": "4%"}, "mean coordination number": {"bar": "missed, with an error in a change of 13% (15% among films), against a bar of 10% and 69% for predicting no change", "least_change_taken_as_resolved": "17%"}}, "failed": {"Tauc gap, between like materials": "an error in a change of 29%, against a bar of 9% and 24% for predicting no change"}}, "atoms_in_the_cell": {"Ge": 30, "Sb": 30, "Se": 37}, "density_g_per_cm3": 5.192, "youngs_modulus_gpa": 29.576, "mean_coordination": 3.01, "mean_bond_length_angstrom": 2.597, "formation_energy_ev_per_atom": -0.054, "bulk_modulus_gpa": 20.193, "shear_modulus_gpa": 11.775, "failures": [], "structure_from_the_learned_potential": {"cubic_cell_side_angstrom": 14.025, "positions_angstrom": {"Ge": [[9.363, 11.004, 2.884], [7.544, 2.653, 8.74], [12.409, 11.562, 9.333], [13.8, 13.564, 4.002], [2.771, 8.609, 8.296], [6.62, 4.488, 2.232], [0.794, 5.289, 7.426], [5.84, 1.886, 13.857], [3.075, 8.16, 12.039], [10.281, 7.558, 8.295], [13.9, 1.067, 0.543], [2.784, 2.649, 5.781], [5.279, 3.307, 5.675], [0.592, 1.692, 12.233], [8.211, 9.868, 10.621], [2.494, 10.603, 3.137], [10.15, 0.147, 3.582], [8.575, 7.807, 4.59], [6.484, 9.815, 13.911], [1.227, 10.737, 5.306], [7.247, 1.727, 5.24], [11.331, 2.509, 12.546], [0.569, 6.596, 13.842], [8.44, 1.485, 11.942], [10.372, 9.569, 11.713], [6.774, 13.378, 4.825], [8.078, 7.852, 0.001], [3.527, 13.081, 6.631], [3.044, 7.258, 4.605], [1.882, 1.863, 7.957]], "Sb": [[13.985, 12.584, 1.478], [7.811, 6.567, 8.025], [9.237, 5.307, 5.175], [2.791, 11.36, 13.107], [9.046, 4.063, 12.376], [6.845, 8.784, 6.468], [0.352, 7.699, 9.14], [11.743, 1.751, 9.101], [7.763, 7.261, 10.896], [0.982, 9.696, 11.491], [2.394, 0.343, 4.368], [3.949, 9.078, 0.319], [10.012, 5.066, 2.372], [6.902, 11.702, 12.023], [11.47, 7.481, 1.944], [10.85, 9.151, 4.218], [12.83, 5.054, 2.836], [0.392, 8.98, 2.497], [13.916, 13.838, 8.695], [13.202, 3.497, 10.914], [11.681, 6.424, 6.231], [3.012, 2.843, 12.404], [5.914, 4.155, 12.377], [6.728, 10.456, 2.513], [2.873, 12.859, 1.774], [4.376, 11.513, 10.667], [9.054, 9.947, 8.099], [10.758, 7.04, 10.883], [4.732, 8.724, 10.073], [2.927, 3.847, 1.149]], "Se": [[4.123, 0.549, 12.915], [11.639, 1.855, 0.798], [8.628, 1.989, 3.29], [9.867, 9.627, 0.029], [13.077, 4.83, 0.182], [5.384, 5.693, 0.328], [1.106, 2.248, 2.246], [12.096, 1.179, 4.469], [6.704, 1.116, 10.343], [4.976, 2.384, 2.049], [5.651, 3.878, 7.993], [13.143, 11.835, 5.497], [5.516, 5.3, 4.342], [3.879, 7.05, 6.93], [10.495, 12.784, 1.69], [7.341, 7.595, 2.509], [9.075, 12.459, 5.005], [12.571, 4.26, 7.461], [3.853, 0.53, 8.472], [9.242, 4.058, 9.772], [10.578, 0.451, 11.381], [1.716, 6.814, 1.912], [5.749, 12.128, 6.543], [0.9, 13.657, 11.088], [6.062, 13.095, 2.625], [2.068, 3.987, 9.073], [12.873, 9.507, 8.065], [8.829, 1.665, 7.025], [2.287, 10.997, 7.502], [12.025, 11.259, 11.703], [13.542, 8.677, 13.35], [2.054, 5.947, 12.108], [7.804, 0.565, 0.014], [10.37, 12.192, 8.247], [4.256, 9.482, 4.177], [0.647, 8.385, 5.136], [1.537, 4.523, 5.123]]}}, "structure_relaxed_by_dft": {"cubic_cell_side_angstrom": 14.094, "positions_angstrom": {"Ge": [[9.407, 11.052, 2.762], [7.566, 2.649, 8.793], [12.428, 11.562, 9.394], [13.861, 13.661, 3.985], [2.754, 8.602, 8.437], [6.805, 4.868, 2.295], [0.788, 5.444, 7.405], [5.898, 1.815, 13.929], [3.074, 8.143, 12.137], [10.22, 7.654, 8.254], [13.946, 1.113, 0.636], [2.774, 2.719, 5.81], [5.293, 3.264, 5.676], [0.629, 1.673, 12.413], [8.263, 9.97, 10.559], [2.505, 10.801, 3.264], [10.18, 0.169, 3.528], [8.477, 7.74, 4.615], [6.412, 9.828, 13.995], [1.318, 10.808, 5.465], [7.275, 1.683, 5.267], [11.399, 2.603, 12.634], [0.554, 6.654, 13.921], [8.51, 1.484, 11.963], [10.412, 9.606, 11.676], [6.859, 13.374, 4.902], [8.063, 7.902, 13.999], [3.658, 13.186, 6.606], [3.101, 7.218, 4.615], [1.791, 1.868, 7.926]], "Sb": [[14.089, 12.657, 1.453], [7.757, 6.588, 8.056], [9.374, 5.284, 5.224], [2.755, 11.342, 13.291], [9.067, 4.135, 12.369], [6.637, 8.716, 6.505], [0.221, 7.745, 9.378], [11.9, 1.521, 9.289], [7.8, 7.341, 10.964], [1.005, 9.713, 11.467], [2.225, 0.724, 4.011], [3.913, 9.042, 0.393], [10.14, 5.052, 2.413], [6.924, 11.713, 12.105], [11.466, 7.566, 1.915], [10.749, 9.162, 4.197], [12.939, 5.278, 2.917], [0.428, 9.101, 2.595], [14.069, 13.701, 8.986], [13.384, 3.422, 10.931], [11.742, 6.542, 6.272], [3.082, 2.723, 12.325], [6.036, 4.029, 12.36], [6.746, 10.504, 2.545], [2.94, 12.957, 1.719], [4.382, 11.507, 10.819], [8.993, 10.047, 7.985], [10.819, 7.083, 10.816], [4.772, 8.704, 10.183], [3.167, 3.941, 0.966]], "Se": [[4.192, 0.463, 12.952], [11.654, 1.877, 0.806], [8.652, 2.023, 3.327], [9.805, 9.705, 14.02], [13.16, 4.872, 0.271], [5.38, 5.639, 0.228], [1.059, 2.449, 2.315], [12.111, 1.15, 4.49], [6.659, 1.163, 10.418], [4.967, 2.368, 1.993], [5.658, 3.823, 8.018], [13.363, 12.027, 5.667], [5.51, 5.335, 4.412], [3.924, 7.1, 6.978], [10.58, 12.889, 1.643], [7.303, 7.475, 2.482], [9.161, 12.513, 4.946], [12.598, 4.396, 7.453], [3.795, 0.51, 8.534], [9.33, 4.031, 9.751], [10.766, 0.451, 11.496], [1.712, 6.918, 1.928], [5.945, 12.239, 6.744], [0.864, 13.604, 11.447], [6.115, 13.063, 2.673], [2.056, 4.038, 9.013], [12.951, 9.578, 8.105], [8.825, 1.616, 7.081], [2.411, 10.985, 7.616], [12.088, 11.284, 11.753], [13.614, 8.724, 13.391], [2.022, 5.926, 12.188], [7.885, 0.556, 0.022], [10.457, 12.238, 8.282], [4.308, 9.563, 4.122], [0.701, 8.452, 5.182], [1.628, 4.626, 5.116]]}}, "run_times": ["melt and quench on a learned NEP in LAMMPS, and an anneal on PET-MAD-S 1.6, 6 runs (97 to 103 atoms): 1,110 to 1,207 s each on 4 vCPUs (AMD EPYC).", "r²SCAN+rVV10 relaxation in VASP, 6 runs (97 to 103 atoms): 480 to 1,191 s each on 16 vCPUs (AMD EPYC, Intel Xeon).", "r²SCAN response to a field in VASP, 4 runs (97 to 103 atoms): 1,460 to 3,499 s each on 16 vCPUs (AMD EPYC, Intel Xeon).", "r²SCAN+rVV10 force constants in VASP, 4 runs (97 to 103 atoms): 322 to 504 s each on 16 vCPUs (Intel Xeon).", "r²SCAN+rVV10 elastic constants in VASP, 6 runs (97 to 103 atoms): 605 to 1,240 s each on 16 vCPUs (AMD EPYC, Intel Xeon).", "HSE06 levels in VASP, 4 runs (97 to 103 atoms): 158 to 250 s each on 16 vCPUs (AMD EPYC, Intel Xeon).", "r²SCAN optical spectrum in VASP, 4 runs (97 to 103 atoms): 410 to 705 s each on 16 vCPUs (AMD EPYC, Intel Xeon)."]}